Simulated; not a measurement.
{"material": "amorphous SiO₂/largely crystalline HfO₂ with an oxide layer of 50% Sc and 50% W", "family": "dipole layers between amorphous silica and largely crystalline hafnia", "design": {"dopant": "W", "codopant": "Sc", "share": 50}, "added_cations_1e14_per_cm2": {"Sc": 3.63, "W": 3.63}, "method": "Learned potentials made this structure. NEP89 quenched the two films, and PET-MAD relaxed them, and then, with every mass set to 25 u, melted the middle of the stack at 5000 K, held it at 3200 K for 4.5 ps, cooled it to 1400 K in 9 ps and then to 100 K, and relaxed it. r²SCAN at 500 eV (PAW, Γ point, dipole correction) then relaxed it for up to 12 steps, towards 0.12 eV/Å. Atoms tagged 0 stayed where the potentials put them, and those tagged 2 moved as one body. The undoped stacks' and crystalline oxides' values were calculated beforehand in the DFT code, with the same PAW files. A threshold shift is the vacuum step of a blank, which is the same stack with a layer of HfO₂, less this stack's.", "check_against_measurements": "This method missed its check: for six elements, differences between mean shifts were 0.32 V off, where 0.25 was allowed and predicting no change gives 0.44. That supports a large change's direction, and not its size. The other quantities are unchecked. Measured with Sc alone, in other stacks: −0.05 V for a whole film of its oxide, with fixed charge taken out (Adachi et al., ECS Transactions 11(4), 157, 2007). No measured shift was compared for W.", "limits": "There is no silicon channel, gate metal or fixed charge, and the layer was put at the interface by hand. The potentials have no explicit long-range electrostatics. PET-MAD's energies favour large dipoles more than r²SCAN's do, so it probably exaggerates differences between layers. The slab's free faces can set its gap. The melt's height is fixed by an assumed volume for each oxide, which the added thickness mostly repeats.", "note": "This is one small glass. Its step scatters from glass to glass by 0.6 to 1.2 V, depending on the layer, so only the mean of many is a prediction. A state's shares are as the DFT code divides it among the atoms, and another division would give other shares.", "zero_of_the_shifts": "The blank only adds HfO₂ to HfO₂, which should shift nothing, yet its vacuum step lies 0.26 ± 0.05 V from that of the stack with no layer, for an unknown cause. So the zero of these shifts is unsure by about that much, and those from the blank were mostly more negative than the measured ones. This layer's mean shift is negative from the blank and positive from the stack with no layer, so the calculation doesn't show which way it moves a threshold.", "threshold_shift_of_all_cells_V": {"mean": -0.121, "standard_error": 0.074, "cells": 128, "mean_from_the_stack_with_no_layer": 0.144}, "r2SCAN": {"vacuum_step_hafnia_less_silica_eV": -3.09, "slab_gap_eV": 1.516, "highest_filled_state_shares": {"O": 0.95, "Si": 0.04, "Hf": 0.0, "Sc": 0.01, "W": 0.0}, "lowest_empty_state_shares": {"O": 0.37, "Si": 0.0, "Hf": 0.06, "Sc": 0.0, "W": 0.57}, "threshold_shift_V": 1.472, "largest_force_left_eV_per_angstrom": 0.073, "dopants": {"Sc": {"effective_coordination_number": 4.08, "oxygen_bond_angstrom": 2.019, "share_of_its_oxygens_on_Si": 0.56, "share_of_its_oxygens_on_Hf": 0.19}, "W": {"effective_coordination_number": 4.63, "oxygen_bond_angstrom": 1.833, "share_of_its_oxygens_on_Si": 0.06, "share_of_its_oxygens_on_Hf": 0.5}}, "Si_O_Si_bridges": 43, "oxygens_on_one_Si": 10, "O_O_bonds": 0}, "structure_from_the_learned_potentials": {"cell_angstrom": [10.5, 10.5, 30.0], "elements": "O O O O O O Si Si O Si Si O Si Si O O O Si O O O O O Si O Si O O O O O O Si O O Si Si Si O Si O O O O Si O O O Si O O Si Si Si O Si O O O Si O Si O O O Si O O O Si O O O Hf O Hf O O Hf O O O O O Hf Hf O O O O O O Hf O Hf O O O O Hf O O O O O O Hf Hf Hf Hf O O Hf O O O Hf Hf O O O Hf O O O Hf Hf Hf O Hf O O O Hf Hf O O Hf O O O O O Hf Sc O O O O O O W O O O Sc O Sc Sc W O O O W O O O O W O", "tags": "01001011010111000000111110000110010111011001010100001110001000111111111121122112221212221211211211112221111212112222212221212222212112111211211111111111111111111111111111", "positions_angstrom": [[6.141, 8.973, 7.489], [10.268, 2.85, 11.644], [9.391, 1.949, 9.249], [10.166, 5.298, 6.443], [0.905, 7.749, 10.066], [6.963, 2.756, 8.602], [8.234, 3.302, 9.41], [9.95, 1.453, 12.398], [1.742, 6.793, 5.671], [3.764, 9.352, 10.777], [8.683, 5.002, 7.049], [9.053, 0.515, 11.38], [4.775, 1.131, 12.045], [2.259, 0.094, 12.679], [5.403, 3.307, 6.644], [3.148, 7.397, 7.848], [1.824, 9.548, 8.172], [3.17, 6.574, 6.443], [3.683, 3.306, 8.622], [4.172, 9.455, 9.238], [8.972, 7.376, 11.041], [6.155, 1.572, 12.664], [0.454, 7.067, 12.663], [3.675, 3.312, 10.248], [6.25, 6.552, 10.842], [0.199, 6.823, 6.194], [8.494, 9.266, 6.765], [4.538, 7.1, 5.715], [6.724, 8.22, 5.194], [4.63, 4.474, 10.82], [1.078, 4.532, 13.098], [7.877, 6.436, 6.828], [0.592, 8.653, 8.759], [2.182, 3.495, 10.848], [10.077, 9.801, 9.243], [9.044, 0.422, 9.725], [10.48, 6.891, 11.101], [3.357, 7.882, 13.091], [7.638, 0.006, 9.003], [7.441, 6.734, 15.607], [9.595, 1.503, 16.73], [3.407, 5.007, 6.695], [8.854, 4.558, 8.623], [0.233, 5.307, 10.747], [5.357, 8.448, 6.132], [8.687, 6.885, 16.597], [4.016, 9.436, 6.474], [10.281, 9.316, 17.545], [8.147, 7.855, 5.983], [7.968, 3.675, 6.364], [6.979, 1.038, 6.656], [7.304, 10.127, 7.477], [1.19, 6.055, 13.695], [5.954, 5.155, 10.146], [4.801, 7.925, 13.794], [4.506, 4.257, 7.61], [0.11, 7.644, 7.595], [5.345, 5.358, 8.524], [6.559, 5.362, 16.029], [3.329, 9.028, 7.923], [9.567, 7.525, 5.215], [6.842, 2.643, 6.992], [7.3, 4.152, 10.489], [5.558, 10.267, 15.022], [3.458, 1.145, 13.066], [5.968, 8.79, 14.445], [3.538, 7.896, 11.47], [2.493, 9.213, 13.523], [6.531, 4.232, 13.161], [0.85, 4.054, 11.552], [2.405, 10.212, 11.098], [4.306, 1.911, 10.717], [10.366, 3.573, 24.804], [3.336, 9.341, 19.367], [3.294, 7.79, 20.752], [10.365, 10.264, 23.279], [5.115, 9.145, 22.992], [6.901, 5.307, 21.183], [5.1, 6.766, 20.666], [5.114, 6.423, 22.792], [5.116, 3.894, 22.982], [6.863, 3.574, 24.802], [1.688, 3.126, 19.243], [8.615, 9.149, 22.986], [5.156, 1.494, 20.686], [6.865, 5.012, 23.272], [10.367, 6.38, 24.744], [10.363, 1.13, 24.756], [6.873, 2.619, 21.015], [1.614, 9.144, 22.987], [5.132, 0.226, 19.09], [10.361, 5.299, 21.124], [1.614, 7.671, 24.376], [3.398, 0.076, 21.066], [3.562, 4.04, 19.374], [8.616, 3.898, 22.99], [8.542, 5.421, 19.184], [2.742, 6.513, 13.644], [7.105, 10.165, 17.543], [6.86, 9.289, 19.509], [5.122, 1.172, 22.795], [8.615, 6.426, 22.79], [3.362, 8.82, 24.806], [6.918, 0.067, 21.053], [3.223, 5.295, 20.969], [1.459, 8.294, 19.163], [6.899, 4.112, 19.568], [1.615, 2.424, 24.381], [8.639, 6.698, 20.711], [5.114, 7.673, 24.379], [7.041, 9.162, 13.287], [10.303, 10.436, 21.147], [10.367, 5.01, 23.273], [3.365, 6.377, 24.748], [1.619, 6.421, 22.79], [10.363, 8.821, 24.803], [3.365, 10.258, 23.278], [5.056, 0.116, 16.932], [6.864, 6.38, 24.747], [6.865, 8.822, 24.805], [8.616, 1.178, 22.795], [1.686, 1.609, 20.693], [1.617, 3.891, 22.986], [5.173, 8.245, 19.206], [3.366, 3.571, 24.803], [3.366, 5.01, 23.273], [8.614, 7.676, 24.374], [5.116, 2.426, 24.377], [3.367, 1.129, 24.747], [8.629, 1.545, 20.686], [1.611, 1.171, 22.798], [5.212, 5.402, 19.222], [6.895, 7.794, 20.928], [6.865, 10.264, 23.28], [10.301, 4.05, 19.288], [8.746, 8.331, 19.33], [3.473, 2.608, 20.903], [8.615, 2.426, 24.381], [3.605, 9.482, 17.36], [1.439, 0.173, 19.286], [6.869, 1.131, 24.755], [0.961, 5.793, 18.874], [4.557, 3.827, 14.885], [1.545, 6.657, 20.608], [7.42, 7.359, 12.188], [9.008, 0.235, 19.134], [8.516, 2.902, 19.14], [8.618, 9.966, 15.334], [1.721, 2.97, 15.284], [10.368, 2.544, 20.871], [6.785, 2.213, 15.33], [6.882, 3.962, 14.796], [6.443, 8.024, 15.806], [8.678, 4.148, 14.866], [4.955, 10.062, 11.606], [10.419, 6.107, 16.959], [3.239, 4.43, 17.337], [7.334, 0.715, 13.896], [10.158, 3.053, 15.497], [8.925, 10.398, 16.98], [9.142, 1.712, 13.772], [10.244, 4.126, 17.218], [5.238, 2.903, 19.1], [10.438, 9.338, 19.601], [7.697, 6.618, 14.024], [0.71, 6.036, 15.215], [10.408, 7.92, 20.962], [0.816, 0.737, 12.896], [3.33, 3.272, 15.983], [3.954, 1.756, 16.715]]}, "structure_after_r2SCAN": {"cell_angstrom": [10.5, 10.5, 30.0], "elements": "O O O O O O Si Si O Si Si O Si Si O O O Si O O O O O Si O Si O O O O O O Si O O Si Si Si O Si O O O O Si O O O Si O O Si Si Si O Si O O O Si O Si O O O Si O O O Si O O O Hf O Hf O O Hf O O O O O Hf Hf O O O O O O Hf O Hf O O O O Hf O O O O O O Hf Hf Hf Hf O O Hf O O O Hf Hf O O O Hf O O O Hf Hf Hf O Hf O O O Hf Hf O O Hf O O O O O Hf Sc O O O O O O W O O O Sc O Sc Sc W O O O W O O O O W O", "tags": "01001011010111000000111110000110010111011001010100001110001000111111111121122112221212221211211211112221111212112222212221212222212112111211211111111111111111111111111111", "positions_angstrom": [[6.141, 8.973, 7.489], [10.38, 2.772, 11.672], [9.391, 1.949, 9.249], [10.166, 5.298, 6.443], [0.932, 7.734, 10.058], [6.963, 2.756, 8.602], [8.243, 3.294, 9.398], [10.039, 1.38, 12.412], [1.742, 6.793, 5.671], [3.83, 9.287, 10.779], [8.683, 5.002, 7.049], [9.098, 0.493, 11.388], [4.832, 1.075, 12.025], [2.336, 0.008, 12.704], [5.403, 3.307, 6.644], [3.148, 7.397, 7.848], [1.824, 9.548, 8.172], [3.17, 6.574, 6.443], [3.683, 3.306, 8.622], [4.172, 9.455, 9.238], [9.051, 7.273, 11.106], [6.205, 1.524, 12.668], [0.613, 7.006, 12.646], [3.742, 3.257, 10.239], [6.284, 6.523, 10.832], [0.199, 6.823, 6.194], [8.494, 9.266, 6.765], [4.538, 7.1, 5.715], [6.724, 8.22, 5.194], [4.684, 4.422, 10.826], [1.21, 4.466, 13.089], [7.877, 6.436, 6.828], [0.592, 8.653, 8.759], [2.26, 3.403, 10.858], [10.077, 9.801, 9.243], [9.048, 0.42, 9.723], [10.573, 6.829, 11.102], [3.496, 7.817, 13.097], [7.638, 0.006, 9.003], [7.563, 6.681, 15.613], [9.651, 1.561, 16.717], [3.407, 5.007, 6.695], [8.854, 4.558, 8.623], [0.327, 5.243, 10.752], [5.357, 8.448, 6.132], [8.853, 6.867, 16.547], [4.016, 9.436, 6.474], [10.424, 9.379, 17.57], [8.147, 7.855, 5.983], [7.968, 3.675, 6.364], [6.979, 1.038, 6.656], [7.304, 10.127, 7.477], [1.346, 5.986, 13.663], [5.983, 5.124, 10.129], [4.952, 7.869, 13.785], [4.506, 4.257, 7.61], [0.11, 7.644, 7.595], [5.345, 5.358, 8.524], [6.704, 5.316, 16.088], [3.329, 9.028, 7.923], [9.567, 7.525, 5.215], [6.842, 2.643, 6.992], [7.333, 4.131, 10.502], [5.682, 10.218, 15.033], [3.521, 1.086, 13.056], [6.105, 8.739, 14.46], [3.642, 7.826, 11.475], [2.625, 9.136, 13.555], [6.579, 4.181, 13.155], [0.944, 3.984, 11.548], [2.464, 10.119, 11.132], [4.384, 1.852, 10.691], [10.491, 3.662, 24.795], [3.466, 9.412, 19.346], [3.426, 7.865, 20.739], [10.489, 10.353, 23.269], [5.24, 9.234, 22.982], [7.028, 5.385, 21.169], [5.229, 6.846, 20.65], [5.239, 6.512, 22.783], [5.24, 3.983, 22.973], [6.987, 3.663, 24.792], [1.81, 3.164, 19.237], [8.739, 9.238, 22.976], [5.273, 1.573, 20.667], [6.989, 5.101, 23.263], [10.492, 6.469, 24.734], [10.487, 1.219, 24.746], [6.987, 2.703, 21.004], [1.738, 9.233, 22.978], [5.287, 0.298, 19.081], [10.485, 5.383, 21.121], [1.738, 7.76, 24.366], [3.537, 0.154, 21.055], [3.671, 4.112, 19.368], [8.74, 3.988, 22.98], [8.668, 5.481, 19.178], [2.898, 6.44, 13.661], [7.236, 10.205, 17.522], [6.992, 9.366, 19.51], [5.247, 1.262, 22.785], [8.739, 6.515, 22.78], [3.486, 8.909, 24.796], [7.037, 0.145, 21.06], [3.341, 5.367, 20.978], [1.59, 8.35, 19.158], [7.015, 4.18, 19.545], [1.739, 2.514, 24.371], [8.758, 6.756, 20.692], [5.239, 7.762, 24.369], [7.183, 9.125, 13.316], [10.452, 10.52, 21.137], [10.492, 5.099, 23.263], [3.49, 6.466, 24.738], [1.744, 6.51, 22.78], [10.488, 8.91, 24.793], [3.489, 10.347, 23.268], [5.204, 0.193, 16.903], [6.989, 6.469, 24.737], [6.99, 8.911, 24.795], [8.74, 1.268, 22.785], [1.802, 1.671, 20.674], [1.741, 3.981, 22.976], [5.312, 8.313, 19.204], [3.491, 3.66, 24.793], [3.49, 5.099, 23.263], [8.738, 7.765, 24.365], [5.241, 2.515, 24.367], [3.492, 1.218, 24.738], [8.744, 1.62, 20.665], [1.735, 1.261, 22.788], [5.321, 5.473, 19.229], [7.024, 7.877, 20.93], [6.99, 10.353, 23.27], [10.426, 4.096, 19.256], [8.873, 8.369, 19.315], [3.592, 2.685, 20.903], [8.74, 2.515, 24.372], [3.756, 9.564, 17.359], [1.573, 0.233, 19.278], [6.994, 1.22, 24.745], [1.119, 5.831, 18.877], [4.645, 3.89, 14.89], [1.676, 6.721, 20.596], [7.463, 7.283, 12.177], [9.106, 0.276, 19.145], [8.626, 2.959, 19.128], [8.791, 9.939, 15.328], [1.836, 2.94, 15.295], [10.483, 2.614, 20.856], [6.832, 2.203, 15.332], [6.97, 3.944, 14.783], [6.582, 7.981, 15.823], [8.771, 4.103, 14.819], [5.025, 10.005, 11.603], [10.597, 6.138, 16.926], [3.326, 4.486, 17.344], [7.416, 0.682, 13.86], [10.272, 3.075, 15.458], [9.048, 10.425, 16.956], [9.231, 1.669, 13.782], [10.378, 4.16, 17.216], [5.344, 2.974, 19.091], [10.566, 9.389, 19.602], [7.754, 6.522, 14.028], [0.856, 5.943, 15.187], [10.532, 8.0, 20.962], [0.873, 0.614, 12.936], [3.428, 3.322, 15.987], [4.085, 1.832, 16.739]]}, "run_times": ["melt and quench of 2 cells with the learned potential PET-MAD, 64 runs (170 atoms): 4,254 to 5,451 s each on 4 vCPUs (AMD EPYC).", "r²SCAN relaxation, 128 runs (170 atoms): 150 to 1,060 s each on 16 vCPUs (AMD EPYC, Intel Xeon).", "HSE06 single point, 4 runs (170 atoms): 448 to 1,343 s each on 16 vCPUs (AMD EPYC, Intel Xeon)."]}